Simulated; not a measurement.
{"formula": "SrGeS2", "space_group": "C2/m", "property": "relaxed structure and formation energy", "method": {"name": "r²SCAN+rVV10", "program": "dft"}, "notes": ["A learned potential took the relaxation's first steps, and DFT finished it. No distortion of lower symmetry was looked for, except any that an order of spins or orbitals brings, so the crystal may be unstable against one.", "The hull is built from a list of measured and predicted phases of these elements, in the same method. Most of those were relaxed by a learned potential and then loosely by DFT, which in a few left the potential's cell as it was.", "A label such as Sr1 counts that element's sites, in the structure's order.", "Our list of phases has no other structure of this formula, so none was compared."], "caution": "Some of these results are doubtful; see the notes after them.", "structure": {"cell": {"a": 13.946, "b": 4.342, "c": 7.658, "beta": 101.63}, "sites": [["Sr", "2a", 0, 0, 0], ["Sr", "2d", 0, 0.5, 0.5], ["Ge", "4i", 0.2491, 0, 0.5879], ["S", "4i", 0.1171, 0, 0.7067], ["S", "4i", 0.3885, 0, 0.7917]], "relaxed_in": "r²SCAN+rVV10", "before_relaxation": {"source": "a calculated one from the Alexandria database", "space_group": "C2/m", "cell": {"a": 14.059, "b": 4.434, "c": 7.763, "beta": 102.13}, "sites": [["Sr", "2a", 0, 0, 0], ["Sr", "2d", 0, 0.5, 0.5], ["Ge", "4i", 0.2492, 0, 0.5885], ["S", "4i", 0.1163, 0, 0.7039], ["S", "4i", 0.3907, 0, 0.7914]]}}, "values": {"formation_energy_eV_per_atom": -1.348, "energy_above_hull_meV_per_atom": 100, "cohesive_energy_eV_per_atom": 4.39, "band_gap_eV": 0.41, "gap_is_direct": false, "least_direct_gap_eV": 0.47, "density_g_per_cm3": 3.28, "volume_Å3_per_atom": 28.38, "magnetic_order": "none", "dimensions_of_bonding": 3, "is_polar": false, "nearest_neighbours_Å": {"Ge–S": 2.21, "Sr–S": 2.95}, "neighbours": {"Sr1": "6 S (4 at 2.95 and 2 at 3.03 Å) [SrS₆ octahedron, angles 84 to 96°]", "Sr2": "6 S at 2.97 Å [SrS₆ octahedron, angles 85 to 95°]", "Ge": "2 S at 2.21 and 2.23 Å (113° apart) and 2 Ge at 2.56 Å", "S1": "1 Ge at 2.21 Å and 3 Sr (2 at 2.97 and 1 at 3.03 Å)", "S2": "1 Ge at 2.23 Å and 3 Sr (2 at 2.95 and 1 at 2.97 Å)"}, "shortest_distances_of_other_pairs_Å": {"Sr–Ge": 3.69}, "lowest_mixture_of_other_formulas": [{"formula": "Sr2GeS4", "space_group": "P2_1/m", "share_of_atoms": 0.875, "formation_energy_eV_per_atom": -1.655, "structure_is_from": "the Materials Project"}, {"formula": "Ge", "share_of_atoms": 0.125}], "energy_above_that_mixture_meV_per_atom": 100}, "notes_on_the_results": {"notes": ["With a gap as narrow as this crystal's, r²SCAN+rVV10 can put the wrong valley lowest, as it does in Ge.", "Through its 6 S, each Sr shares edges with 6 Sr. That count leaves out Ge.", "The formation energy is relative to fcc Sr (ferromagnetic in r²SCAN+rVV10, unlike the real metal; the moments lower that metal by about 8 meV per Sr atom), diamond Ge and orthorhombic S₈.", "No moments survive from a start with parallel spins.", "The band gap is indirect, from the zone-boundary point k = (0, 0, 0.5) to the zone-boundary point k = (1, 0, 0). The least direct gap lies at the zone-boundary point k = (0, 0, 0.5). Here k is in the reciprocal axes of the conventional cell.", "In r²SCAN+rVV10, a gap as narrow as this crystal's is often half the real one, or less."], "on_the_method": {"known_error": "On compounds with a large volume per atom in our tests, it missed measured formation enthalpies by 0.06 eV per atom and volumes by 1.7% on average. Its competing phases and elements may have used any of our builds. Put on one zero, their energies agreed within 0.13 meV per atom in nine of ten, but about one magnetic run in fifty ended in another state."}}, "run_times": {"relaxation_and_ground_state": ["The learned potential PET-MAD, first guess at the structure, which DFT may not use (8 atoms): 16 s on 4 vCPUs (AMD EPYC).", "r²SCAN+rVV10 single point, 2 runs (8 atoms): 17 s (200 k-points) and 18 s (48 k-points, spin-polarised) on 4 vCPUs (Intel Xeon).", "r²SCAN+rVV10 relaxation (8 atoms, 80 k-points, 6 steps): 10 s on 16 vCPUs (Intel Xeon).", "r²SCAN+rVV10 single point with band energies (8 atoms, 108 k-points, bands at 165 k-points): 11 s on 16 vCPUs (Intel Xeon).", "r²SCAN+rVV10 single point with band energies (8 atoms, 108 k-points, bands at 10 k-points): 17 s on 4 vCPUs (Intel Xeon).", "Together these used 10 vCPU-minutes."]}}